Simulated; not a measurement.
{"formula": "InTaO4", "space_group": "Cmmm", "property": "effective masses", "method": {"name": "r²SCAN without spin–orbit coupling or phonons, as the bare bands' conductivity masses, averaged over each edge's carriers at 300 K", "program": "The DFT code and BoltzTraP2 26.3.1", "known_error": "In our tests against HSE06 with spin–orbit coupling, r²SCAN's mean masses were 8% off for the electrons of 12 semiconductors and 13% off for the holes of nine, which were mostly too light."}, "notes": ["A carrier's mass is the harmonic mean over directions.", "The distance to the next band is the least at one k-point, among the states within 0.1 eV of the edge.", "The remaining notes are on the crystal's structure and ground state.", "In a wide-gap oxide of Ti, V, Nb, Ta, Mo or W, the gap in r²SCAN is typically 0 to 15% below the measured edge of absorption, by our tests."], "caution": "The crystal's structure or ground state is in some doubt; see the notes after the results.", "structure": {"cell": {"a": 6.754, "b": 6.981, "c": 3.144}, "sites": [["In", "2a", 0, 0, 0], ["Ta", "2c", 0.5, 0, 0.5], ["O", "4h", 0.2104, 0, 0.5], ["O", "4i", 0, 0.3185, 0]], "relaxed_in": "r²SCAN", "starting_structure": "a calculated one from the Alexandria database"}, "values": {"electron_mass_mₑ": 0.8, "electron_masses_by_direction_mₑ": {"along c": 0.51, "along a": 0.95, "along b": 1.3}, "electron_density_of_states_mass_mₑ": 0.81, "effective_density_of_conduction_states_at_300_K_per_cm3": 1.8e+19, "conduction_bottom_at": "Γ", "distance_to_the_next_conduction_band_eV": 1.61, "hole_mass_mₑ": 2.1, "hole_masses_by_direction_mₑ": {"along a": 1.9, "along c": 2.0, "along b": 2.3}, "hole_density_of_states_mass_mₑ": 2.0, "effective_density_of_valence_states_at_300_K_per_cm3": 7.1e+19, "valence_top_at": "Γ", "distance_to_the_next_valence_band_eV": 0.43}, "ground_state": {"method": "r²SCAN", "program": "dft", "energy_above_hull_meV_per_atom": 52, "magnetic_order": "none"}, "notes_on_the_results": {"notes": ["The remaining notes are on the crystal's structure and ground state.", "The crystal lies 52 meV per atom above another structure of this formula, a measured one (COD 4329321) in space group P2/c."]}, "run_times": {"this_property": ["r²SCAN single point with band energies, 5 runs (6 atoms, 128 k-points): from 6 s (bands at 92 k-points) to 8 s (bands at 320 k-points) on 4 vCPUs (AMD EPYC), summing to 37 s.", "BoltzTraP2, band interpolation and Boltzmann transport (6 atoms, 3 bands, 470 irreducible k-points): 8 s on 4 vCPUs (Intel Xeon).", "Together these used 3.0 vCPU-minutes."]}}